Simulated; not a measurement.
{"formula": "Co2Ni5Pd", "space_group": "Pbam", "property": "band gap", "method": {"name": "HSE06, without phonons or spin–orbit coupling", "program": "dft", "known_error": "In our tests HSE06 closed several narrow gaps, of up to 0.3 eV, and an optical one of 0.75 eV. A zero can also be false where the real crystal has a lower symmetry."}, "notes": ["The remaining notes are on the crystal's structure and ground state.", "r²SCAN puts the magnetic metals Cr, Fe and Co too low in energy beside many of their compounds, so one that has been made can seem unstable, most of all where that element is among its competing phases.", "r²SCAN can give a metal moments that are too large, or that the real one lacks, and can choose the wrong order."], "values": {"band_gap_eV": 0.0}, "structure": {"cell": {"a": 5.053, "b": 10.08, "c": 3.546}, "sites": [["Co", "4g", 0.2409, 0.1294, 0], ["Ni", "2b", 0, 0, 0.5], ["Ni", "4g", 0.2435, 0.8707, 0], ["Ni", "4h", -0.0011, 0.2458, 0.5], ["Pd", "2d", 0, 0.5, 0.5]], "relaxed_in": "r²SCAN", "starting_structure": "a calculated one from the Alexandria database"}, "ground_state": {"method": "r²SCAN", "program": "dft", "energy_above_hull_meV_per_atom": 57, "band_gap_eV": 0.0, "magnetic_order": "ferromagnetic"}, "notes_on_the_results": {"notes": ["Neither spin has a gap at the Fermi level in HSE06.", "HSE06's result is from a start with a U on the d or f orbitals (but none in the result), which ends 7 meV per atom below the usual start, with no atom moved."]}, "run_times": {"this_property": ["HSE06 single point with band energies, 2 runs (16 atoms, 108 k-points, bands at 16 k-points, spin-polarised): 3.9 to 8.0 min each on 16 vCPUs (Intel Xeon).", "HSE06 single point (16 atoms, 108 k-points, spin-polarised): 1.8 min on 16 vCPUs (Intel Xeon).", "Together these used 3.6 vCPU-hours."]}}